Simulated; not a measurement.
{"conductor": "Ti (hcp)", "space_group": "P6_3/mmc (194)", "shape": "a free-standing wire along [2-1-10]", "atoms_in_the_bare_cut's_repeat": "Ti3", "nominal_diameter_nm_at_r²SCAN's_lattice": 0.47, "series": ["The wires of Ti (hcp) along [2-1-10]"], "about": "The ballistic conductance counts the channels that are open along the current, with the atoms at rest. It's the most that this perfect periodic structure could pass, with ideal contacts, and isn't a resistivity: a real line conducts far less once it's longer than a mean free path, and roughness can scatter its surface's states most.", "method": "Plane-wave PAW DFT in VASP, in r²SCAN, PBEsol and RPBE, at 450 eV, with the datasets Ti_pv, about 11 Å of vacuum and no dipole correction. The structure is r²SCAN's, and in PBEsol and RPBE it's scaled evenly to that method's own bulk volume, without being relaxed again. The self-consistent run, which gives the work function, has a Gaussian smearing of 0.06 eV, and k-points that span 150 Å or more. In its fixed potential we took the bands and their slopes at 97 k-points in r²SCAN, on a mesh that is 6 times as fine near the Fermi level. Our own script then continued each level linearly across its cell of that mesh, found the chemical potential at 300 K, and averaged the number of open channels over the electrons' energies. The bulk's values are calculated likewise, along the same direction. The nominal diameter and cross-section are those of a cylinder that holds the conductor's atoms at the bulk's mean volume for an atom. The excess energy is at 0 K, over as much of the bulk crystal as its atoms make. 1 fΩ m² is 10⁻¹⁵ Ω m², and one quantum is 77.5 µS.", "structure_found_by": "Of the round cuts of about this diameter through the crystal, we took the one that breaks the fewest bonds for its girth, by a count of bonds and not by DFT. It keeps r²SCAN's bulk lattice along its axis, in the shortest repeat. PBEsol relaxed all its atoms, both as cut and from a shaken start with no symmetry. The shaken one ended 0.171 eV lower, and r²SCAN then relaxed that. Longer repeats and other packings weren't searched, so it needn't be the lowest form, and a real wire might reconstruct or break up. r²SCAN's relaxation has 0.1 eV of smearing, and k-points that span 80 Å or more. With those it also tried a start with parallel moments and one with mixed signs. The cell is 0.256 eV lower with moments, so it was relaxed again with them. r²SCAN's final run at that structure had a largest moment of 0.67 μB and a conductance along [2-1-10] of 1.1 per fΩ m². It started from the relaxation's moments on the atoms, which needn't restart the relaxation's state. Another start ended 43 meV lower, with a largest moment of 0.98 μB and a conductance along [2-1-10] of 1.31 per fΩ m². We then relaxed it once more, from that other start, with the final run's settings, and with each stage taking the last one's density. It then lay 45 meV below the first of those two states. The results are all at this last structure, where the other methods start from its moments, and take a start from larger ones only if it ends over 3 meV lower. Another magnetic order may be lower still.", "tests": "Our sums gave free electrons' exact conductance within 1% in one, two and three dimensions, but they can miscount at a node or a small gap, usually upwards, unless the mesh there is very fine. Several metals' bulk conductances are within about 1% of those that a second code, our DFT code, gave by another method, and CoSi's and CuAl2's within 3%. A finer mesh moved most tested bulks' by at most about 1%. In six wires, of Cu, Ru, Mo, NiAl, CoSi and NbAs, a cutoff of 600 eV, 5 Å more vacuum or denser k-points in the self-consistent run moved r²SCAN's conductance by at most 1.3%, its excess energy by 0.2% and its work function by 0.09 eV (2%). Two other settings matter more. ", "lab_check": "The conductance hasn't been checked against measurements. The work functions missed our check, on 24 clean faces of ten elements, in films of 1.5 nm or more, against Derry, Kern and Worth's recommended values (as arXiv:1902.07811 quotes them). On average r²SCAN's were 0.28 eV (5.9%) off, PBEsol's 0.20 eV (4.2%) and RPBE's 0.41 eV (8.7%), mostly too low, where our mark was 5%. Their changes between faces were 38 to 43% off, against a mark of 35%, though about 89% had the right sign.", "doubts": ["Some of these results are doubtful; see the notes after them."], "results": {"r²SCAN": {"ballistic_conductance_along": {"[2-1-10]": {"in_quanta_of_2e2_over_h": 3.0, "per_area_of_the_cross_section_per_fOhm_m2": 1.31, "the_bulk's_per_fOhm_m2": 0.612, "over_the_bulk's": 2.15, "quanta_with_the_chemical_potential_shifted_by_eV": {"-0.2": 3.49, "-0.1": 3.04, "+0.1": 3.0, "+0.2": 3.15}, "percent_in_the_up_spin": 50, "conductivity_over_the_bulk's_if_all_states_had_one_lifetime": 3.16}}, "density_of_states_at_the_chemical_potential_per_eV_and_atom_of_the_conductor": 0.897, "the_bulk's_density_of_states": 0.801, "work_function_eV": 3.66, "excess_energy_eV_per_atom": 2.045, "excess_energy_per_nominal_surface_J_m2": 2.25, "moments_in_the_atoms'_spheres_muB": {"least": 0.95, "most": 0.98, "sum": 2.89}}, "PBEsol": {"lengths_scaled_by": 0.9885, "ballistic_conductance_along": {"[2-1-10]": {"in_quanta_of_2e2_over_h": 3.53, "per_area_of_the_cross_section_per_fOhm_m2": 1.58, "the_bulk's_per_fOhm_m2": 0.653, "over_the_bulk's": 2.43, "quanta_with_the_chemical_potential_shifted_by_eV": {"-0.2": 1.83, "-0.1": 2.57, "+0.1": 3.32, "+0.2": 2.45}, "percent_in_the_up_spin": 56, "conductivity_over_the_bulk's_if_all_states_had_one_lifetime": 2.13}}, "density_of_states_at_the_chemical_potential_per_eV_and_atom_of_the_conductor": 2.35, "the_bulk's_density_of_states": 0.924, "work_function_eV": 3.69, "excess_energy_eV_per_atom": 2.085, "excess_energy_per_nominal_surface_J_m2": 2.34, "moments_in_the_atoms'_spheres_muB": {"least": 0.42, "most": 0.47, "sum": 1.35}}, "RPBE": {"lengths_scaled_by": 1.0106, "ballistic_conductance_along": {"[2-1-10]": {"in_quanta_of_2e2_over_h": 2.56, "per_area_of_the_cross_section_per_fOhm_m2": 1.1, "the_bulk's_per_fOhm_m2": 0.62, "over_the_bulk's": 1.77, "quanta_with_the_chemical_potential_shifted_by_eV": {"-0.2": 2.9, "-0.1": 2.52, "+0.1": 3.29, "+0.2": 3.58}, "percent_in_the_up_spin": 78, "conductivity_over_the_bulk's_if_all_states_had_one_lifetime": 2.14}}, "density_of_states_at_the_chemical_potential_per_eV_and_atom_of_the_conductor": 1.11, "the_bulk's_density_of_states": 0.956, "work_function_eV": 3.5, "excess_energy_eV_per_atom": 1.806, "excess_energy_per_nominal_surface_J_m2": 1.94, "moments_in_the_atoms'_spheres_muB": {"least": 0.56, "most": 0.6, "sum": 1.76}}}, "agreement_on_the_conductance_per_area": {"[2-1-10]": {"range_across_methods_as_percent_of_their_mean": 36, "it_is": "above the bulk's in every method"}}, "inside_the_wire": {"about": "In r²SCAN. The shares of the conductance along [2-1-10] weigh each state by its projections on the atoms' spheres, which favour d orbitals.", "a_bond_joins_atoms_of_the_ideal_cut_within_A": 3.45, "percent_of_the_bulk's_bonds_lost": 56, "mean_change_in_a_bond's_length_percent": -4.9, "widest_distance_across_between_nuclei_A": 2.3, "percent_of_atoms_that_lost_a_bond": 100, "percent_of_the_conductance_on_those": 100}, "structure_in_r²SCAN": {"repeat_A": [[2.9357, 0.0, 0.0]], "currents'_directions": {"[2-1-10]": [1.0, 0.0, 0.0]}, "atoms_A": [["Ti", 1.99, 2.343, 6.625], ["Ti", 1.021, 3.694, 4.811], ["Ti", 0.039, 4.588, 6.885]], "their_moments_muB": [0.96, 0.95, 0.98]}, "notes_on_the_results": {"doubts": ["In PBEsol the structure from r²SCAN's first relaxation is over 10 meV lower than this one, and has a conductance that differs by over a tenth. So any agreement between the methods rests on this structure.", "It has moments in r²SCAN, unlike the bulk in these runs. r²SCAN tends to overestimate a metal's moments, so they may be too large or spurious.", "In r²SCAN two starts ended in different states of the spins, and this is the lowest that we found."]}, "run_times": ["r²SCAN relaxation of a bulk crystal, in VASP, 2 runs (2 atoms): 20 to 37 s each on 16 vCPUs (Intel Xeon).", "r²SCAN bands of a bulk crystal, in VASP (2 atoms): 178 s on 16 vCPUs (AMD EPYC).", "PBEsol relaxation of a bulk crystal, in VASP, 2 runs (2 atoms): 11 to 24 s each on 16 vCPUs (AMD EPYC, Intel Xeon).", "PBEsol bands of a bulk crystal, in VASP (2 atoms): 70 s on 16 vCPUs (AMD EPYC).", "RPBE relaxation of a bulk crystal, in VASP, 2 runs (2 atoms): 8 to 22 s each on 16 vCPUs (AMD EPYC, Intel Xeon).", "RPBE bands of a bulk crystal, in VASP (2 atoms): 111 s on 16 vCPUs (Intel Xeon).", "PBEsol relaxation of a wire, in VASP, 2 runs (3 atoms): 33 to 93 s each on 16 vCPUs (AMD EPYC).", "r²SCAN relaxation of a wire, in VASP, 2 runs (3 atoms): 101 to 242 s each on 16 vCPUs (AMD EPYC).", "r²SCAN single point of a wire, in VASP, 5 runs (3 atoms): 139 to 1,516 s each on 16 vCPUs (AMD EPYC, Intel Xeon).", "r²SCAN bands of a wire, in VASP, 2 runs (3 atoms): 685 to 1,359 s each on 16 vCPUs (AMD EPYC, Intel Xeon).", "r²SCAN single point of a bulk crystal, in VASP (2 atoms): 168 s on 16 vCPUs (AMD EPYC).", "PBEsol bands of a wire, in VASP, 2 runs (3 atoms): 259 to 293 s each on 16 vCPUs (AMD EPYC).", "PBEsol single point of a wire, in VASP, 2 runs (3 atoms): 82 to 171 s each on 16 vCPUs (Intel Xeon).", "PBEsol single point of a bulk crystal, in VASP (2 atoms): 133 s on 16 vCPUs (AMD EPYC).", "RPBE bands of a wire, in VASP, 2 runs (3 atoms): 222 to 247 s each on 16 vCPUs (AMD EPYC).", "RPBE single point of a wire, in VASP, 2 runs (3 atoms): 68 to 156 s each on 16 vCPUs (AMD EPYC, Intel Xeon).", "RPBE single point of a bulk crystal, in VASP (2 atoms): 232 s on 16 vCPUs (AMD EPYC).", "r²SCAN relaxation and then bands of a wire, in VASP (3 atoms): 1,363 s on 16 vCPUs (AMD EPYC)."]}